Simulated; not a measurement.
{"formula": "K4ThO4", "space_group": "C2/m", "property": "spin–orbit splittings at the band edges", "method": {"name": "r²SCAN with spin–orbit coupling", "program": "dft", "known_error": "In our tests on 11 semiconductors with no atom heavier than tellurium, r²SCAN's split-off energies were typically 5% under the measured ones (in Carrier and Wei, arXiv:cond-mat/0403409), while its gaps are usually too narrow, and its spin splittings have had only one test against measurement (Sakano et al., arXiv:1205.3005)."}, "notes": ["The bands, and so the gap, were made self-consistent with spin–orbit coupling, with no atom moved.", "The crystal has an inversion, which with time reversal keeps every level twofold, so no band's spins are split.", "Coordinates of k are in the reciprocal axes of the conventional cell.", "The remaining notes are on the crystal's structure and ground state.", "The gap in r²SCAN is typically 20 to 30% too narrow, by our tests.", "With spin–orbit coupling a gap in r²SCAN is usually too narrow, so it needn't be nearer the real one than the gap without."], "structure": {"cell": {"a": 12.825, "b": 3.754, "c": 9.069, "beta": 120.63}, "sites": [["K", "4i", 0.2082, 0, 0.823], ["K", "4i", 0.373, 0, 0.5965], ["Th", "2a", 0, 0, 0], ["O", "4i", 0.1795, 0, 0.2561], ["O", "4i", 0.4317, 0, 0.096]], "relaxed_in": "r²SCAN", "starting_structure": "a calculated one from the Alexandria database"}, "values": {"r²SCAN_gap_without_the_coupling_eV": 1.71, "r²SCAN_gap_with_the_coupling_eV": 1.6, "valence_top_at": "zone-boundary point k = (1, 0, 0)", "conduction_bottom_at": "Γ", "valence_spin_splitting_meV": 0, "valence_spin_splitting_coefficient_α_eV_Å": 0, "conduction_spin_splitting_meV": 0, "conduction_spin_splitting_coefficient_α_eV_Å": 0}, "ground_state": {"method": "r²SCAN", "program": "dft", "energy_above_hull_meV_per_atom": 25, "magnetic_order": "none"}, "notes_on_the_results": {"notes": ["Without the coupling, neither edge is a threefold level that lies clear of the other bands, so no split-off energy is given."]}, "run_times": {"this_property": ["r²SCAN+SOC single point with band energies (9 atoms, 48 k-points, with a search for the band edges over many further k-points): 14 s on 16 vCPUs (Intel Xeon)."]}}